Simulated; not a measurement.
{"formula": "Ca2LaMg", "space_group": "P4mm", "property": "Bader charges", "method": {"name": "r²SCAN, with Bader's analysis of the density", "program": "our DFT code", "known_error": "In our tests on over 100 crystals, our DFT code's and VASP's mean charges of an element differed by 0.01 e in the median, and by about 0.3 e at most, in perchlorates, where our DFT code's match a calculation with all the electrons."}, "notes": ["Sites are numbered by element in the order of the structure's list, and are given only where an element's atoms differ by 0.05 e or more.", "A Bader charge is not an oxidation state: in a salt it's usually smaller, and in an alloy it also counts how the atoms share the space.", "Our own script averages the atoms' charges, and gives any maximum of the density on a bond between two like atoms of a non-metal or metalloid to those atoms.", "Electrons between the atoms, as in an electride, count as an atom's unless the density has a maximum there.", "The remaining notes are on the crystal's structure and ground state.", "r²SCAN can give a metal moments that are too large, or that the real one lacks, and can choose the wrong order."], "values": {"mean_charges_e": {"Ca": 0.8, "La": -0.26, "Mg": -1.34}, "charges_of_unlike_sites_e": {"Ca1": 1.02, "Ca2": 0.58}, "mean_basin_volumes_Å3": {"Ca": 27.3, "La": 50.0, "Mg": 44.2}}, "structure": {"cell": {"a": 3.961, "c": 9.486}, "sites": [["Ca", "1a", 0, 0, 0], ["Ca", "1b", 0.5, 0.5, 0.2985], ["La", "1a", 0, 0, 0.5823], ["Mg", "1b", 0.5, 0.5, 0.7911]], "relaxed_in": "r²SCAN", "starting_structure": "a calculated one from the Alexandria database"}, "ground_state": {"method": "r²SCAN", "program": "our DFT code", "energy_above_hull_meV_per_atom": 42, "magnetic_order": "ferromagnetic"}, "run_times": {"this_property": ["Our DFT code, r²SCAN single point with Bader charges (4 atoms, 1,568 k-points, spin-polarised): 79 s on 4 vCPUs (AMD EPYC)."]}}